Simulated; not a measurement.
{"formula": "Au2SnS3", "space_group": "Cmc2_1", "property": "band gap", "method": {"name": "HSE06, without phonons or spin–orbit coupling, but for the values that name the coupling", "program": "dft", "known_error": "In our tests on 150 semiconductors to which it gave 1 to 4 eV, HSE06 missed the measured gap by 0.3 eV on average, and was up to about 1 eV too narrow in ionic ones."}, "notes": ["HSE06's band edges were sought on its k-mesh, at points where the ground state's bands lie at or near their edges, and where its own levels pointed to a narrower gap. So a place that symmetry doesn't fix is usually taken from those bands, and is only rough.", "The change that spin–orbit coupling makes to the gap is from HSE06 made self-consistent with it.", "In our tests on 16 gaps under 4 eV, HSE06 with the coupling was 0.2 eV narrower than measured on average, and it can be 1 eV narrower in an ionic crystal.", "Coordinates of k are in the reciprocal axes of the conventional cell."], "caution": "The crystal's structure or ground state is in some doubt; see the notes after the results.", "values": {"band_gap_eV": 1.99, "gap_type": "indirect, but nearly direct", "valence_top_at": "Γ", "conduction_bottom_at": "near k = (0, 0.17, 0)", "least_direct_gap_eV": 2.02, "least_direct_gap_at": "near k = (0, 0.13, 0)", "band_gap_with_spin_orbit_eV": 1.92, "least_direct_gap_with_spin_orbit_eV": 1.95}, "structure": {"cell": {"a": 11.494, "b": 8.135, "c": 6.391}, "sites": [["Au", "8b", 0.1495, 0.0057, 0], ["Sn", "4a", 0, 0.3532, 0.3381], ["S", "4a", 0, 0.3658, 0.7202], ["S", "8b", 0.1757, 0.2013, 0.2564]], "relaxed_in": "r²SCAN+rVV10", "starting_structure": "a calculated one from the Alexandria database"}, "ground_state": {"method": "r²SCAN+rVV10", "program": "dft", "energy_above_hull_meV_per_atom": 94, "band_gap_eV": 1.39, "band_gap_with_spin_orbit_eV": 1.32, "magnetic_order": "none"}, "notes_on_the_results": {"notes": ["At their nearest, the two edges' k-points lie 0.13 Å⁻¹ apart.", "The remaining notes are on the crystal's structure and ground state.", "The crystal's relaxation moved far from the starting structure.", "Learned potentials relaxed some other structures of this formula and put them higher, and DFT didn't calculate them, so one may still be lower."]}, "run_times": {"this_property": ["HSE06 single point with band energies, 2 runs (12 atoms): 30 s (3×3×3 k-mesh, bands at 2 k-points) and 43 s (75 k-points, bands at 5 k-points) on 16 vCPUs (AMD EPYC).", "HSE06+SOC single point with band energies (12 atoms, 3×3×3 k-mesh, bands at 2 k-points): 4.4 min on 32 vCPUs (Intel Xeon).", "Together these used 2.7 vCPU-hours."]}}